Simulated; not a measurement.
{"formula": "RbTlRe2O8", "space_group": "P-3m1", "property": "relaxed structure and formation energy", "method": {"name": "r²SCAN+rVV10", "program": "our DFT code"}, "notes": ["A learned potential took the relaxation's first steps, and DFT finished it. No distortion of lower symmetry was looked for, except any that an order of spins or orbitals brings, so the crystal may be unstable against one.", "The values with spin–orbit coupling rest on a further run, with no atom moved. All the others leave it out. In our tests on six compounds, our DFT code and VASP differed by 0.01 eV per atom on average in the coupling's effect on the formation energy.", "The hull is built from a list of measured and predicted phases of these elements, in the same method. Most of those were relaxed by a learned potential and then loosely by DFT, which in a few left the potential's cell as it was.", "In our tests the cohesive energies of 22 transition metals missed by 0.4 eV per atom on average, and a compound carries its elements' errors in proportion.", "Without spin–orbit coupling, which lowers free atoms of Tl, Pb, Bi and Po, the cohesive energy is too high.", "A label such as O1 counts that element's sites, in the structure's order.", "The formation energy is relative to bcc Rb, hcp Tl, hcp Re and O₂ molecules.", "The gap in r²SCAN+rVV10 is typically 20 to 30% too narrow, by our tests."], "values": {"formation_energy_eV_per_atom": -1.781, "energy_above_hull_meV_per_atom": 76, "cohesive_energy_eV_per_atom": 5.28, "band_gap_eV": 4.0, "gap_is_direct": false, "least_direct_gap_eV": 4.1, "density_g_per_cm3": 4.81, "volume_Å3_per_atom": 22.73, "magnetic_order": "none", "formation_energy_with_spin_orbit_eV_per_atom": -1.753, "band_gap_with_spin_orbit_eV": 3.91, "least_direct_gap_with_spin_orbit_eV": 3.97, "dimensions_of_bonding": 3, "is_polar": false, "nearest_neighbours_Å": {"Re–O": 1.73, "Tl–O": 2.78, "Rb–O": 2.89}, "neighbours": {"Rb": "12 O (6 at 2.89 and 6 at 3.52 Å)", "Tl": "6 O at 2.78 Å", "Re": "4 O at 1.73 Å [ReO₄ tetrahedron]", "O1": "1 Re at 1.73 Å and 3 Rb at 3.52 Å", "O2": "1 Re at 1.73 Å, 1 Tl at 2.78 Å and 1 Rb at 2.89 Å"}, "shortest_distances_of_other_pairs_Å": {"Rb–Re": 3.87}, "lowest_mixture_of_other_formulas": [{"formula": "RbReO4", "space_group": "I4_1/a", "share_of_atoms": 0.5, "formation_energy_eV_per_atom": -2.057, "structure_is_from": "the Materials Project"}, {"formula": "TlReO4", "space_group": "P2_1/c", "share_of_atoms": 0.5, "formation_energy_eV_per_atom": -1.656, "structure_is_from": "the Materials Project"}], "energy_above_that_mixture_meV_per_atom": 75}, "structure": {"cell": {"a": 6.094, "c": 8.482}, "sites": [["Rb", "1a", 0, 0, 0], ["Tl", "1b", 0, 0, 0.5], ["Re", "2d", "1/3", "2/3", 0.1911], ["O", "2d", "1/3", "2/3", 0.9874], ["O", "6i", 0.1786, 0.8214, 0.2585]], "relaxed_in": "r²SCAN+rVV10", "before_relaxation": {"source": "a calculated one from the Alexandria database", "space_group": "P-3m1", "cell": {"a": 6.343, "c": 8.655}, "sites": [["Rb", "1a", 0, 0, 0], ["Tl", "1b", 0, 0, 0.5], ["Re", "2d", "1/3", "2/3", 0.198], ["O", "2d", "1/3", "2/3", 0.9958], ["O", "6i", 0.182, 0.818, 0.264]]}}, "notes_on_the_results": {"notes": ["Through its 6 O, Tl shares corners with 6 Re. Through its 4 O, Re shares corners with 3 Tl. That count leaves out Rb.", "The crystal lies 76 meV per atom above another structure of this formula, one from our own calculations in space group I-4. That structure has a formation energy of −1.857 eV per atom and 17.8 Å³ per atom, and is listed with 12 atoms in its primitive cell. On its own mesh of k-points, that structure's gap is 3.6 eV in r²SCAN+rVV10.", "No moments survive from a start with parallel spins.", "The band gap is indirect, from K to L. The least direct gap lies at L."], "on_the_method": {"known_error": "On compounds with a large volume per atom in our tests, it missed measured formation enthalpies by 0.06 eV per atom and volumes by 1.7% on average. Its competing phases and elements may have used any of our builds. Put on one zero, their energies agreed within 0.13 meV per atom in nine of ten, but about one magnetic run in fifty ended in another state."}}, "run_times": {"relaxation_and_ground_state": ["The learned potential PET-MAD, first guess at the structure, which DFT may not use (12 atoms): 13 s on 4 vCPUs (AMD EPYC).", "Our DFT code, r²SCAN+rVV10 single point, 2 runs (12 atoms, 36 k-points): 10 s (spin-polarised) and 10 s on 4 vCPUs (Intel Xeon).", "Our DFT code, r²SCAN+rVV10 relaxation (12 atoms, 36 k-points, 7 steps): 26 s on 4 vCPUs (Intel Xeon).", "Our DFT code, r²SCAN+rVV10 relaxation (12 atoms, 144 k-points, 2 steps): 12 s on 16 vCPUs (Intel Xeon).", "Our DFT code, r²SCAN+rVV10 single point with band energies (12 atoms, 36 k-points, bands at 47 k-points): 8 s on 16 vCPUs (Intel Xeon).", "Our DFT code, r²SCAN+rVV10 single point with band energies, 2 runs (12 atoms, 36 k-points, bands at 24 k-points): 11 to 16 s each on 4 vCPUs (Intel Xeon).", "Our DFT code, r²SCAN+rVV10+SOC single point with band energies (12 atoms, 36 k-points, bands at 10 k-points): 7 s on 16 vCPUs (Intel Xeon).", "Together these used 13 vCPU-minutes."]}}